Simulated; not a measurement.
{"formula": "HfVO4", "space_group": "P2/c", "property": "Raman spectrum", "method": {"name": "harmonic modes at Γ, from force constants by displacements in r²SCAN+U", "program": "The DFT code, with our own scripts for the modes and their symmetries", "known_error": "In our tests on 11 magnets with a gap, ten of them with a U, half of 62 measured Raman lines were met within 1.2%, and nine in ten within 3.8%."}, "notes": ["Only a few kinds of bond are examined in naming a mode's motion, so it may also stretch others.", "Scattering by magnons is left out.", "The values leave out spin–orbit coupling.", "The remaining notes are on the crystal's structure and ground state.", "r²SCAN+U can choose the wrong magnetic order, or give one to a crystal that really has none.", "A U can give moments to a compound with one d electron that really has none, as it does the metal SrVO₃, and VO₂, whose ions really pair."], "values": {"lines_allowed_by_symmetry": 18, "strongest_line_cm-1": null, "strongest_line_percent_of_area": null, "strongest_line_efficiency_1e-9_per_cm_per_sr": null, "total_efficiency_1e-9_per_cm_per_sr": null, "lines": [{"frequency_cm-1": 115, "symmetry": "Bg", "kinetic_energy_and_motion": "Hf 95%"}, {"frequency_cm-1": 133, "symmetry": "Bg", "kinetic_energy_and_motion": "Hf 88%"}, {"frequency_cm-1": 146, "symmetry": "Ag", "kinetic_energy_and_motion": "Hf 85%"}, {"frequency_cm-1": 215, "symmetry": "Ag", "kinetic_energy_and_motion": "O 85%"}, {"frequency_cm-1": 250, "symmetry": "Bg", "kinetic_energy_and_motion": "O 80%, V 20%"}, {"frequency_cm-1": 265, "symmetry": "Bg", "kinetic_energy_and_motion": "V 86%"}, {"frequency_cm-1": 320, "symmetry": "Ag", "kinetic_energy_and_motion": "O 98%"}, {"frequency_cm-1": 355, "symmetry": "Ag", "kinetic_energy_and_motion": "V 61%, O 32%"}, {"frequency_cm-1": 381, "symmetry": "Bg", "kinetic_energy_and_motion": "V 59%, O 28%"}, {"frequency_cm-1": 420, "symmetry": "Bg", "kinetic_energy_and_motion": "O 97%"}, {"frequency_cm-1": 439, "symmetry": "Ag", "kinetic_energy_and_motion": "O 97%; stretches V–O"}, {"frequency_cm-1": 484, "symmetry": "Bg", "kinetic_energy_and_motion": "O 94%"}, {"frequency_cm-1": 522, "symmetry": "Bg", "kinetic_energy_and_motion": "O 98%"}, {"frequency_cm-1": 524, "symmetry": "Ag", "kinetic_energy_and_motion": "O 98%"}, {"frequency_cm-1": 659, "symmetry": "Bg", "kinetic_energy_and_motion": "O 93%; stretches V–O"}, {"frequency_cm-1": 664, "symmetry": "Ag", "kinetic_energy_and_motion": "O 92%; stretches V–O"}, {"frequency_cm-1": 716, "symmetry": "Bg", "kinetic_energy_and_motion": "O 93%; stretches V–O"}, {"frequency_cm-1": 792, "symmetry": "Ag", "kinetic_energy_and_motion": "O 95%; stretches V–O"}], "optical_modes_by_where_symmetry_allows_them": {"Raman": "8Ag + 10Bg", "infrared": "7Au + 8Bu"}}, "structure": {"cell": {"a": 4.852, "b": 5.116, "c": 5.002, "beta": 96.78}, "sites": [["Hf", "2e", 0, 0.2389, 0.25], ["V", "2f", 0.5, 0.6985, 0.25], ["O", "4g", 0.2365, 0.0789, 0.5948], ["O", "4g", 0.2527, 0.4359, 0.9822]], "relaxed_in": "r²SCAN+U (U = 1 eV on V)", "starting_structure": "a calculated one from the Alexandria database"}, "ground_state": {"method": "r²SCAN+U", "program": "dft", "energy_above_hull_meV_per_atom": 13, "magnetic_order": "antiferromagnetic"}, "notes_on_the_results": {"notes": ["The lines' areas aren't calculated. The DFT code gives a magnet's only in a GGA, and in PBEsol without a U this one has no gap, or almost none.", "A separate calculation of its harmonic spectrum, by frozen waves, found no imaginary mode at its own wavevectors."]}, "run_times": {"this_property": ["r²SCAN+U finite-difference Γ-point phonons with their ground state (24 atoms, 90 k-points, spin-polarised): 18 min on 16 vCPUs (AMD EPYC).", "PBEsol single point (24 atoms, 40 k-points, spin-polarised): 25 s on 4 vCPUs (Intel Xeon).", "Together these used 4.8 vCPU-hours."]}}